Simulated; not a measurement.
{"formula": "Pb2UTeO8", "space_group": "P2_1/c", "property": "electronic permittivity and Born charges", "method": {"name": "HSE06 perturbation theory, with the ions held, on the structure from r²SCAN", "program": "dft", "known_error": "In our tests of HSE06 on 19 crystals without moments, the electronic permittivity was typically 2% from the measured one, and at worst 35% too low, but no tested crystal had Pa or a heavier actinide."}, "notes": ["The indices and the reflectance, at normal incidence, hold well below the gap and above the vibrations, and the polarisability is by Clausius and Mossotti's relation. A single permittivity is a mean over directions, and the single index and the reflectance follow from the mean electronic permittivity. The principal indices are listed lowest first, and the birefringence is their spread.", "Tensors have x along a and y in the plane of a and b, and a Born tensor is that of the atom at its site's listed position, with a row for each direction of the field. An element's sites are numbered in the structure's order.", "The structure's stability wasn't tested in HSE06.", "The values leave out spin–orbit coupling.", "The remaining notes are on the crystal's structure and ground state.", "Where empty 5f levels set the gap, that in r²SCAN can be far narrower than a hybrid functional's, and we haven't tested it against measurement.", "With spin–orbit coupling a gap in r²SCAN is usually too narrow, so it needn't be nearer the real one than the gap without."], "caution": "Some of these results are doubtful; see the notes after them.", "values": {"electronic_permittivity": 4.51, "refractive_index": 2.12, "principal_refractive_indices": [2.09, 2.108, 2.175], "birefringence": 0.085, "reflectance_below_the_gap": 0.13, "electronic_polarisability_Å3_per_formula_unit": 23.1, "electronic_permittivity_tensor": [[4.73, 0, 0.04], [0, 4.45, 0], [0.04, 0, 4.37]], "born_charges_e": [{"site": "Pb", "mean": 3.39, "tensor": [[4.06, -0.62, 0.04], [-0.05, 3.08, 0.33], [-0.18, 0.19, 3.04]]}, {"site": "U", "mean": 6.26, "tensor": [[6.47, 0.13, 0.33], [0.34, 6.2, 0.24], [0.4, 0.21, 6.1]]}, {"site": "Te", "mean": 5.73, "tensor": [[5.56, -0.12, 0.14], [-1.05, 5.92, 0.28], [0.88, 0.4, 5.7]]}, {"site": "O1", "mean": -2.5, "tensor": [[-2.12, -0.39, 0.26], [-0.3, -1.36, 0.06], [0.34, 0.18, -4.01]]}, {"site": "O2", "mean": -2.48, "tensor": [[-2.03, 0.27, 0.36], [0.27, -4.01, -0.17], [0.19, -0.06, -1.4]]}, {"site": "O3", "mean": -2.06, "tensor": [[-3.19, -0.89, -1.03], [-1.11, -1.64, -0.37], [-1.04, -0.22, -1.35]]}, {"site": "O4", "mean": -2.34, "tensor": [[-2.72, 0.03, 0.13], [-0.09, -2.12, -0.52], [0.06, -0.36, -2.18]]}]}, "structure": {"cell": {"a": 5.769, "b": 7.809, "c": 7.965, "beta": 90.81}, "sites": [["Pb", "4e", 0.4951, 0.1657, 0.6856], ["U", "2a", 0, 0, 0], ["Te", "2c", 0, 0, 0.5], ["O", "4e", 0.1097, 0.0274, 0.7317], ["O", "4e", 0.1296, 0.7304, 0.9961], ["O", "4e", 0.2949, 0.0662, 0.0659], ["O", "4e", 0.297, 0.0826, 0.4344]], "relaxed_in": "r²SCAN", "starting_structure": "a measured one from the Crystallography Open Database"}, "ground_state": {"method": "r²SCAN", "program": "dft", "energy_above_hull_meV_per_atom": 0, "magnetic_order": "none"}, "notes_on_the_results": {"notes": ["The field's k-mesh was a little too coarse. So HSE06's response is corrected by two thirds of the change that r²SCAN shows from that mesh to a converged one, since HSE06's electronic permittivity changed by about that share in our tests. Uncorrected, the mean electronic permittivity is 4.47."]}, "run_times": {"this_property": ["HSE06 single point (24 atoms, 12 k-points): 64 s on 16 vCPUs (AMD EPYC).", "HSE06 DFPT permittivity and Born charges with their ground state (24 atoms, 12 k-points): 16 min on 16 vCPUs (Intel Xeon).", "r²SCAN DFPT permittivity and Born charges with their ground state, 2 runs (24 atoms): 64 s (12 k-points) and 6.6 min (48 k-points, 192-point k-mesh for the field's response in a reduced basis) on 16 vCPUs (AMD EPYC).", "Together these used 6.7 vCPU-hours."]}}